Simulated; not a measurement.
{"formula": "NbNi4B2", "space_group": "Cmmm", "property": "magnetic moments under pressure", "method": {"name": "r²SCAN, from cells of slightly less and more volume with the shape and atoms relaxed, at 0 K", "program": "dft", "known_error": "In our tests of r²SCAN on three strongly magnetic metals, the net moment's fall with pressure was within 12% of the measured one in two of them, but three times too small in YFe₂, and in 29 crystals whose d ln m/d ln V was 1 or more, another meta-GGA found no magnetic order in half, and typically differed by a factor of two in the rest."}, "caution": "The crystal's structure or ground state is in some doubt; see the notes after the results.", "values": {"log_moment_slope_with_log_volume": 11.5, "hydrostatic_bulk_modulus_GPa": 260}, "structure": {"cell": {"a": 3.362, "b": 12.216, "c": 3.358}, "sites": [["Nb", "2a", 0, 0, 0], ["Ni", "4i", 0, 0.3261, 0], ["Ni", "4j", 0, 0.1737, 0.5], ["B", "4j", 0, 0.4281, 0.5]], "relaxed_in": "r²SCAN", "starting_structure": "a calculated one from the Alexandria database"}, "ground_state": {"method": "r²SCAN", "program": "dft", "energy_above_hull_meV_per_atom": 59, "magnetic_order": "ferromagnetic", "kind_of_order_is_decided_in_this_method": false}, "notes_on_the_results": {"notes": ["With 2% less and more volume (steps of 0.02 in ln V), and the shape and atoms relaxed, in the same magnetic order, the pressure changes by +5.44 and −4.97 GPa, which is a bulk modulus of 260 GPa. Each 1% of volume changes a by 0.34%, b by 0.30% and c by 0.36%.", "The integral of the spin density's size, which is 0.13 μB per atom, changes by −25.86% when squeezed and by +20.22% when stretched, so d ln m/d ln V is 11.52. The net moment changes by −0.183 and +0.143 μB per formula unit.", "The remaining notes are on the crystal's structure and ground state.", "The magnetic order is undecided, since the lowest states are too close to rank with confidence. DFT often gives a metal weak moments that the real one lacks, so this one's may not be real."]}, "run_times": {"this_property": ["r²SCAN relaxation in a fixed cell, 6 runs (7 atoms, 1,350 k-points, spin-polarised): from 9 s (1 step) to 36 s (4 steps) on 16 vCPUs, summing to 2.4 min."]}}